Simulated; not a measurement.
{"formula": "Tl3TiF6", "space_group": "Immm", "property": "magnetic ordering temperature, exchange couplings and magnons", "method": {"name": "r²SCAN+U (U = 1.4 eV on Ti) fit to collinear orders' energies, with a classical Monte Carlo", "program": "The DFT code and UppASD 6.0.2", "known_error": "On oxides and fluorides with a U it was mostly too low, and came within a quarter of the measured ordering temperature for 7 of 9 in our first test but only 1 of 11 in a second, where it gave 0.1 to 2 times the measured one, and it was far too high for a ferromagnetic iodide."}, "notes": ["These values belong to the calculated collinear order, which may well not be the real one, and another order would have others.", "The couplings are from the energies of collinear orders, with the relaxed crystal held. 16 runs were made, in cells of up to 40 atoms. The k-meshes have 12 to 30 points.", "The model leaves out anisotropy, which can hold a collinear order against a small gain.", "The Curie–Weiss temperature is much rougher than an ordering temperature, and can have the wrong sign where couplings compete.", "A coupling's neighbours are the number of such pairs that an atom of its first site has, on average.", "With the same couplings, quantum spins S would have mean-field and Curie–Weiss temperatures (S + 1)/S times as large as these classical ones.", "With a U the couplings and magnons may still be too strong. Classical spins order too low, which can hide that in the temperature.", "The values leave out spin–orbit coupling.", "The remaining notes are on the crystal's structure and ground state.", "In our tests on five chlorides and bromides, the gap in r²SCAN with a U was up to 1.5 eV too narrow. We have tested no fluoride, whose gap may be several eV too narrow.", "With spin–orbit coupling a gap in r²SCAN+U is usually too narrow, so it needn't be nearer the real one than the gap without.", "r²SCAN+U can choose the wrong magnetic order, or give one to a crystal that really has none.", "A U can give moments to a compound with one d electron that really has none, as it does the metal SrVO₃, and VO₂, whose ions really pair.", "With a U, an order of the d orbitals can distort a crystal far more than it really does."], "caution": "Some of these results are doubtful; see the notes after them.", "structure": {"cell": {"a": 5.97, "b": 7.056, "c": 9.308}, "sites": [["Tl", "2a", 0, 0, 0], ["Tl", "4j", 0.5, 0, 0.2869], ["Ti", "2c", 0.5, 0.5, 0], ["F", "4i", 0, 0, 0.2856], ["F", "8n", 0.2518, 0.3158, 0]], "relaxed_in": "r²SCAN+U (U = 1.4 eV on Ti)", "starting_structure": "a calculated one from the Materials Project"}, "values": {"curie_temperature_K": null, "mean_field_temperature_K": null, "curie_weiss_temperature_K": -0.56, "model_keeps_the_order": false, "magnon_bandwidth_meV": null, "mean_spins_with_what_they_induce_μB": {"Ti": 1.0}, "chief_couplings": [{"pair": "Ti–Ti", "distance_Å": 5.97, "neighbours": 2, "J_meV": -0.09}, {"pair": "Ti–Ti", "distance_Å": 6.56, "neighbours": 8, "J_meV": 0.01}, {"pair": "Ti–Ti", "distance_Å": 7.06, "neighbours": 2, "J_meV": 0.0}, {"pair": "Ti–Ti", "distance_Å": 9.24, "neighbours": 4, "J_meV": 0.0}, {"pair": "Ti–Ti", "distance_Å": 9.31, "neighbours": 2, "J_meV": -0.01}]}, "ground_state": {"method": "r²SCAN+U", "program": "dft", "energy_above_hull_meV_per_atom": 51, "magnetic_order": "ferromagnetic", "kind_of_order_is_decided_in_this_method": false}, "notes_on_the_results": {"notes": ["They are fitted to E = −Σ J e·e over pairs of unit vectors, so a positive J favours parallel spins. There are 5 couplings, out to 9.3 Å, which take in those of longer bonds. The fit misses the energies by 0.00 meV per spin, where those energies span 0.21 meV per spin. One of the orders lies 0.17 meV per spin below the calculated order.", "All of one atom's couplings add up to: Ti −0.14 meV.", "Cooled in UppASD, the model ends in a spiral or canted state, 0.17 meV per spin below this order. In that state the Ti–Ti pairs at 5.97 Å that are parallel in this order have a mean cosine of −1.00, and the Ti–Ti pairs at 6.56 Å that are parallel in this order have a mean cosine of 0.00.", "In a classical Monte Carlo (UppASD) the cooled state orders at 0.32 K, against 0.75 K in mean field. Since that state isn't the collinear order that was calculated, neither of its temperatures is given as a value.", "The remaining notes are on the crystal's structure and ground state.", "The crystal's relaxation began in space group Fm-3m with 10 atoms in the primitive cell, and didn't keep that symmetry.", "Another structure of this formula, one from the Materials Project in space group Immm too but with its atoms arranged differently, lies 6 meV per atom below the crystal.", "The magnetic order is undecided, since the lowest states are too close to rank with confidence."]}, "run_times": {"this_property": ["r²SCAN+U single point, 8 runs (20 atoms, spin-polarised): from 13 s (24 k-points) to 25 s (30 k-points) on 4 vCPUs (AMD EPYC), summing to 2.5 min.", "r²SCAN+U single point, 8 runs (40 atoms, spin-polarised): from 11 s to 18 s (both of those: 12 k-points) on 16 vCPUs (AMD EPYC), summing to 1.9 min.", "UppASD, classical Heisenberg Monte Carlo temperature scan with the model's ground state (1 spin and 9 couplings per cell, supercells of some thousands of spins): 36 s on 16 vCPUs (AMD EPYC).", "Together these used 51 vCPU-minutes."]}}